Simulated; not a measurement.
{"formula": "InGa7As8", "space_group": "F-43m", "property": "core-level shift in X-ray photoemission", "of": {"line": "In 3d", "reference": "indium, in space group 139"}, "method": {"name": "r²SCAN without spin–orbit coupling, with a core electron taken out of one atom in a supercell of 64 atoms, and the valence electrons relaxed (ΔSCF). Our own script subtracts the reference crystal's result", "program": "VASP 6.6.1, with our DFT code and pydefect 0.10.1 for a charged supercell's images", "known_error": "In our tests on 31 lines of mostly covalent crystals with a gap and no oxygen or halogen, it missed the measured shifts by 0.3 eV on average, usually too high, and by about 0.9 in diamond, AlN and ZnS, while in ionic oxides most shifts were about 1 eV too high."}, "notes": ["The hole leaves the supercell charged. The screening part includes a correction of +0.15 eV for its periodic images, with the electrons' permittivity of 12.0 that our DFT code gives in r²SCAN.", "Counted from the valence band's top, as the known error's measurements of such crystals are too, a shift tells as much of that top as of the atom's charge. Counted from the Fermi level, as most spectra are, the line would lie higher by up to that top's real distance from the conduction band. The top is r²SCAN's, whose error differs between kinds of state, so a small shift between two crystals with unlike tops may be the functional's.", "A positive shift is a higher binding energy than the reference's. The initial-state part is from the level's depth in the ground state, and the screening part is positive where the hole is screened less well than in the reference. Satellites, vibrations and surfaces are left out.", "The level's depth is from the crystal's own cell, and the screening part from two runs of the supercell with the same settings, with the hole and without. There the hole's atom is a species of its own, and the others may have softer PAW files.", "The reference was calculated at its measured structure."], "structure": {"cell": {"a": 11.448}, "sites": [["In", "4a", 0, 0, 0], ["Ga", "4b", 0.5, 0.5, 0.5], ["Ga", "24g", 0.0001, 0.25, 0.25], ["As", "16e", 0.1298, 0.1298, 0.1298], ["As", "16e", 0.625, 0.625, 0.625]], "relaxed_in": "r²SCAN", "starting_structure": "an ordered model of a disordered alloy, made by putting other elements into a structure from the Materials Project or the Crystallography Open Database and relaxing it with the learned potential PET-OMat"}, "values": {"binding_energy_from_the_valence_band_top_eV": 443.84, "binding_energy_shift_eV": -0.06, "initial_state_part_eV": -0.58, "screening_part_eV": 0.52, "counted_from": "the valence band's top", "reference_counted_from": "the Fermi level"}, "ground_state": {"method": "r²SCAN", "program": "our DFT code", "energy_above_hull_meV_per_atom": 14, "magnetic_order": "none"}, "notes_on_the_results": {"notes": ["The remaining notes are on the crystal's structure and ground state.", "At its size, the gap in r²SCAN is typically 20 to 40% too narrow, by our tests, and can be under half the real one."]}, "run_times": {"this_property": ["Our DFT code, r²SCAN DFPT permittivity and Born charges with their ground state (16 atoms, 5×5×5 k-mesh, further k-points of its own for the field's response): 63 s on 16 vCPUs (AMD EPYC).", "pydefect, image-charge correction: 2 s on 4 vCPUs (Intel Xeon).", "Its runs, timed or not, include those on its reference."]}}